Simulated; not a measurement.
{"series": "Wet etching by water, with 3 further water molecules: Si(GeH₃)–GeH₃, with OH or F on the centre", "what_changes": "the number of F groups on the centre", "about": "These values are gathered from the members' own records, and the series may have further members that aren't given here. A pair of members is compared in the methods that have both. The methods disagree on it if two put it in opposite orders, each by more than any stated margin, and it's otherwise too close to tell if one is within that margin. Signs are counted likewise. A percentage is null where the mean size is within the margin. Agreement between methods doesn't show that they're right.", "quantities": [{"quantity": "the free-energy barrier at 25 °C, in kJ/mol, as the largest rise from the separate reactants, their complex or an intermediate", "methods_and_checks": ["Each cluster is a free molecule, whose name gives the bond that breaks after a dash, or as atoms 1 and 2 of its SMILES, and one step's rate isn't a film's etch rate. The functionals' values are def2-TZVPD single points by PySCF 2.15.1, in SMD water unless another continuum is named, on B3LYP-D4's structures, which a learned potential proposed, and with B3LYP-D4's vibrations. Any CCSD(T) is Psi4 1.11's DLPNO, with MP2's correction to the basis limit and ωB97M-V's solvation. The separate reactants are the cluster alone, and the etchant with its waters, each at 1 mol/L but for water, which is pure. Every method's barrier is along the path whose top is the lowest found by ωB97M-V, though it may start from a minimum beside that path, and every method's highest free energy is on that same path, which needn't be the lowest by the other methods. These calculations missed their check against measurements. ωB97M-V's barriers are 13 kJ/mol (17%) off on average for molecules in water, and order 49 of 53 clearly different pairs rightly, but its differences are about as far off as the measured ones are large. Against films' etch rates it's 27 kJ/mol (30%) off for Si, Ge and their compounds, and 44 (54%) too low for metals' oxides. It orders only 24 of 35 clear pairs of films rightly, and wrongly makes nitride faster than silica in dilute HF, and Ge slower than Si in H₂O₂."], "members": [{"member": "Si(GeH₃)(OH)₂–GeH₃", "note": "Associative.", "ωB97M-V": 69.8, "PBE0-D3(BJ)": 68.8, "r²SCAN-D4": 61.1, "LC-ωPBE-D3(BJ)": 85.4, "CCSD(T)": 83.1, "ωB97M-V in C-PCM": 77.4}, {"member": "Si(GeH₃)(OH)F–GeH₃", "note": "Associative.", "PBE0-D3(BJ)": 66.0, "LC-ωPBE-D3(BJ)": 84.4}, {"member": "Si(GeH₃)F₂–GeH₃", "note": "Associative.", "ωB97M-V": 62.0, "PBE0-D3(BJ)": 61.9, "r²SCAN-D4": 56.5, "LC-ωPBE-D3(BJ)": 77.5, "ωB97M-V in C-PCM": 78.2}]}, {"quantity": "the path's highest free energy above the separate reactants at 25 °C, in kJ/mol", "methods_and_checks": ["Each cluster is a free molecule, whose name gives the bond that breaks after a dash, or as atoms 1 and 2 of its SMILES, and one step's rate isn't a film's etch rate. The functionals' values are def2-TZVPD single points by PySCF 2.15.1, in SMD water unless another continuum is named, on B3LYP-D4's structures, which a learned potential proposed, and with B3LYP-D4's vibrations. Any CCSD(T) is Psi4 1.11's DLPNO, with MP2's correction to the basis limit and ωB97M-V's solvation. The separate reactants are the cluster alone, and the etchant with its waters, each at 1 mol/L but for water, which is pure. Every method's barrier is along the path whose top is the lowest found by ωB97M-V, though it may start from a minimum beside that path, and every method's highest free energy is on that same path, which needn't be the lowest by the other methods. These calculations missed their check against measurements. ωB97M-V's barriers are 13 kJ/mol (17%) off on average for molecules in water, and order 49 of 53 clearly different pairs rightly, but its differences are about as far off as the measured ones are large. Against films' etch rates it's 27 kJ/mol (30%) off for Si, Ge and their compounds, and 44 (54%) too low for metals' oxides. It orders only 24 of 35 clear pairs of films rightly, and wrongly makes nitride faster than silica in dilute HF, and Ge slower than Si in H₂O₂."], "members": [{"member": "Si(GeH₃)(OH)₂–GeH₃", "ωB97M-V": 69.8, "PBE0-D3(BJ)": 68.8, "r²SCAN-D4": 61.1, "LC-ωPBE-D3(BJ)": 85.4, "CCSD(T)": 83.1, "ωB97M-V in C-PCM": 77.4}, {"member": "Si(GeH₃)(OH)F–GeH₃", "PBE0-D3(BJ)": 66.0, "LC-ωPBE-D3(BJ)": 84.4}, {"member": "Si(GeH₃)F₂–GeH₃", "ωB97M-V": 62.0, "PBE0-D3(BJ)": 61.9, "r²SCAN-D4": 56.5, "LC-ωPBE-D3(BJ)": 77.5, "ωB97M-V in C-PCM": 78.2}]}, {"quantity": "the free energy of the whole reaction with the neutral reagent, between separate molecules with no explicit water at 25 °C, in kJ/mol", "methods_and_checks": ["Each cluster is a free molecule, whose name gives the bond that breaks after a dash, or as atoms 1 and 2 of its SMILES, and one step's rate isn't a film's etch rate. The functionals' values are def2-TZVPD single points by PySCF 2.15.1, in SMD water unless another continuum is named, on B3LYP-D4's structures, which a learned potential proposed, and with B3LYP-D4's vibrations. Any CCSD(T) is Psi4 1.11's DLPNO, with MP2's correction to the basis limit and ωB97M-V's solvation. The separate reactants are the cluster alone, and the etchant with its waters, each at 1 mol/L but for water, which is pure.", "Against eight measured equilibria, ωB97M-V's net reactions are 28 kJ/mol (109%) too favourable for the four in which HF replaces a borate's OH, and 6 (47%) off on average for the rest."], "members": [{"member": "Si(GeH₃)(OH)₂–GeH₃", "ωB97M-V": -110.1, "PBE0-D3(BJ)": -94.5, "r²SCAN-D4": -108.8, "LC-ωPBE-D3(BJ)": -100.9, "CCSD(T)": -106.2, "ωB97M-V in C-PCM": -114.1}, {"member": "Si(GeH₃)(OH)F–GeH₃", "ωB97M-V": -112.3, "PBE0-D3(BJ)": -96.6, "r²SCAN-D4": -110.6, "LC-ωPBE-D3(BJ)": -103.5, "CCSD(T)": -108.7, "ωB97M-V in C-PCM": -117.0}, {"member": "Si(GeH₃)F₂–GeH₃", "ωB97M-V": -113.8, "PBE0-D3(BJ)": -97.4, "r²SCAN-D4": -110.2, "LC-ωPBE-D3(BJ)": -105.5, "CCSD(T)": -110.0, "ωB97M-V in C-PCM": -119.4}], "agreement": {"margin": 4.0, "all methods": {"on_each_member's_sign": {"agree": 3, "disagree": 0}, "on_each_pair's_order": {"agree": 0, "disagree": 0, "too_close_to_tell": 3}}, "PBE0-D3(BJ) against ωB97M-V": {"on_each_member's_sign": {"agree": 3, "disagree": 0}, "on_each_pair's_order": {"agree": 0, "disagree": 0, "too_close_to_tell": 3}, "mean_difference": 15.9, "mean_absolute_difference_as_percent_of_the_mean_size": 14.2, "mean_absolute_difference_in_changes_between_members_as_percent_of_their_mean_size": null}, "r²SCAN-D4 against ωB97M-V": {"on_each_member's_sign": {"agree": 3, "disagree": 0}, "on_each_pair's_order": {"agree": 0, "disagree": 0, "too_close_to_tell": 3}, "mean_difference": 2.2, "mean_absolute_difference_as_percent_of_the_mean_size": 2.0, "mean_absolute_difference_in_changes_between_members_as_percent_of_their_mean_size": null}, "LC-ωPBE-D3(BJ) against ωB97M-V": {"on_each_member's_sign": {"agree": 3, "disagree": 0}, "on_each_pair's_order": {"agree": 0, "disagree": 0, "too_close_to_tell": 3}, "mean_difference": 8.77, "mean_absolute_difference_as_percent_of_the_mean_size": 7.8, "mean_absolute_difference_in_changes_between_members_as_percent_of_their_mean_size": null}, "CCSD(T) against ωB97M-V": {"on_each_member's_sign": {"agree": 3, "disagree": 0}, "on_each_pair's_order": {"agree": 0, "disagree": 0, "too_close_to_tell": 3}, "mean_difference": 3.77, "mean_absolute_difference_as_percent_of_the_mean_size": 3.4, "mean_absolute_difference_in_changes_between_members_as_percent_of_their_mean_size": null}, "ωB97M-V in C-PCM against ωB97M-V": {"on_each_member's_sign": {"agree": 3, "disagree": 0}, "on_each_pair's_order": {"agree": 0, "disagree": 0, "too_close_to_tell": 3}, "mean_difference": -4.77, "mean_absolute_difference_as_percent_of_the_mean_size": 4.3, "mean_absolute_difference_in_changes_between_members_as_percent_of_their_mean_size": null}}}]}